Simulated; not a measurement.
{"formula": "AgPtRhO4", "space_group": "Imma", "property": "refractive index and optical absorption", "method": {"name": "r²SCAN by independent particles, moved to HSE06's gap, without excitons, local fields, phonons or spin–orbit coupling", "program": "dft"}, "notes": ["The onsets share the error of HSE06's gap. In our tests on 13 compounds of Ru, Rh or Os without moments, to which it gave under 2.3 eV, HSE06's gap was always wider than the measured one, by 0.35 eV on average.", "Coordinates of k are in the reciprocal axes of the conventional cell.", "The remaining notes are on the crystal's structure and ground state.", "r²SCAN puts Cu's and Ag's filled d levels too high, so such a compound's gap is typically 0.8 to 1.5 eV too narrow, and can close."], "caution": "Some of these results are doubtful; see the notes after them.", "structure": {"cell": {"a": 6.247, "b": 6.327, "c": 8.885}, "sites": [["Ag", "4e", 0, 0.25, 0.6314], ["Pt", "4a", 0, 0, 0], ["Rh", "4c", 0.25, 0.25, 0.25], ["O", "8h", 0, 0.0425, 0.2275], ["O", "8i", 0.2063, 0.25, 0.02]], "relaxed_in": "r²SCAN", "starting_structure": "a calculated one from the Alexandria database"}, "values": {"refractive_index_at_long_wavelengths": 2.7, "electronic_permittivity": 7.3, "refractive_index_at_589_nm": 3.03, "refractive_index_at_589_nm_by_polarisation": {"along a": 2.97, "along b": 3.1, "along c": 3.03}, "birefringence_at_long_wavelengths": 0.058, "birefringence_at_589_nm": 0.136, "abbe_number": null, "onset_of_direct_absorption_at_1_per_μm_eV": 2.4, "onset_above_band_gap_eV": 0.17, "onset_of_direct_absorption_at_10_per_μm_eV": 2.52, "direct_absorption_at_589_nm_per_μm": 0, "efficiency_of_an_ideal_solar_cell_0.5_μm_thick_by_direct_absorption_percent": 13.4}, "ground_state": {"method": "r²SCAN", "program": "dft", "energy_above_hull_meV_per_atom": 41, "magnetic_order": "none"}, "notes_on_the_results": {"notes": ["The shift to HSE06's gap, of 1.26 eV, is probably set by d or f levels. It would then be false for the other transitions, and this spectrum far from the real one.", "Every transition is moved up by 1.26 eV, which makes the least direct gap 2.38 eV, as in HSE06. The band gap in HSE06 is 2.23 eV, and without phonons nothing is absorbed between the two.", "The transition across r²SCAN's least direct gap, at a point near k = (0.4, 0.4, 0), is weak: its Kane energy 2|p|²/m is 0.03 eV, as a mean over polarisations (0.00 along a, 0.00 along b and 0.09 along c). No transition at that point up to 3.0 eV higher has a mean Kane energy of 1 eV.", "The polarisations' onsets lie close together: their spread, from where one reaches 1 per μm to where all do, is 0.06 eV.", "Up to 9 eV, the mean ε₂, smoothed, has peaks of 7.6 at 3.7 eV, 8.3 at 4.5 eV and 8.9 at 7.7 eV.", "The mean index rises by 0.4881 from 656 to 486 nm, for an Abbe number of 4.2, which doesn't count, since the crystal absorbs at or near those wavelengths.", "Sunlight (AM1.5G) offers 10.1 mA/cm² above the band gap of 2.23 eV, of which a film 500 nm thick on a mirror, with no reflection at its front, absorbs 7.6 by direct transitions. With only the radiative loss of a perfect absorber with that gap, a film's efficiency would be 13.4%. That is as uncertain as the absorption near the edge.", "The shift exceeds the gap that it corrects, so the strength of the absorption near the edge is uncertain. If p, d or f levels of Pt form a band edge, spin–orbit coupling mixes them, which can brighten a weak or forbidden transition, though not one that parity forbids.", "Spin–orbit coupling, which is left out, widens the least direct gap by 0.06 eV, and may move the onsets by as much."], "on_the_method": {"known_error": "In our test on pyrite, in which so large a shift was set by d levels, this method put the edge of absorption over 1 eV too high."}}, "run_times": {"this_property": ["HSE06 single point with band energies (14 atoms, 108 k-points, bands at 5 k-points): 39 s on 16 vCPUs (AMD EPYC).", "r²SCAN single point with independent-particle optics, 2 runs (14 atoms, 5×5×5 k-mesh): 18 s (1 k-point for the optics, 39 empty bands) and 4.3 min (60 empty bands) on 4 vCPUs (AMD EPYC).", "Together these used 29 vCPU-minutes."]}}